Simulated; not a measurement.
{"formula": "ZnS", "space_group": "F-43m", "property": "sound speeds, the Debye temperature, and rough estimates of the thermal conductivity", "method": {"name": "Christoffel's equation for sound, starting from the crystal as relaxed in PBE+D3", "program": "dft", "run_in": "PBE+D3", "by_quantity": ["Debye temperature, longitudinal speed of sound, transverse speed of sound: PBE+D3, from the elastic constants"], "in_general": "The elastic constants, from strained cells in the ground state's own method, give the speeds and the Debye temperature. Cahill's model gives the conductivity of a glass, and Slack's formula a rough one for the crystal, with no scattering calculated and the anharmonicity guessed from Poisson's ratio. In our test on 51 measured crystals, with r²SCAN's elastic constants, Slack's was typically off by a factor of 2.6, either way. The ground state's own program gives the stresses. Our own scripts fit the elastic constants to them, and apply the published formulas."}, "values": {"longitudinal_sound_speed_of_a_polycrystal_in_km/s": 5.39, "shear_sound_speed_of_a_polycrystal_in_km/s": 2.83, "Debye_mean_of_the_sound_speeds_in_km/s": 3.12, "highest_sound_speed_in_any_direction_in_km/s": 5.78, "lowest_sound_speed_in_any_direction_in_km/s": 2.18, "acoustic_impedance_of_a_polycrystal_in_MRayl": 22.4, "Debye_temperature_from_the_elastic_constants_in_K": 346, "least_lattice_thermal_conductivity_at_300_K_by_Cahill's_model_in_W/(m_K)": 0.77, "lattice_thermal_conductivity_at_300_K_by_Slack's_formula_in_W/(m_K)": 10.4}, "structure": {"cell": {"a": 5.376}, "sites": [["Zn", "4a", 0, 0, 0], ["S", "4c", 0.25, 0.25, 0.25]], "relaxed_in": "PBE+D3", "starting_structure": "a measured one from the Crystallography Open Database"}, "notes_on_the_results": {"notes": ["Sound, from the elastic constants by the DFT code's PBE+D3: in a polycrystal 5.39 km/s lengthwise and 2.83 in shear, from a bulk modulus of 76.5 GPa, a shear modulus of 33.3 GPa and a density of 4.17 g/cm³. Its acoustic impedance is 22.4 MRayl.", "The three waves' speeds in km/s are 4.97, 3.36 and 3.36 along a. Over all directions they range from 2.18 to 5.78.", "Debye temperature: 346 K, from a mean speed of 3.12 km/s, which is over the single crystal's directions and weights the slowest waves most.", "Cahill's model gives 0.77 W/(m K) at 300 K for the conductivity that its lattice would have as a glass, which is roughly the least that it could have.", "Slack's formula gives 10 W/(m K) at 300 K, for 2 atoms in the primitive cell and a Grüneisen parameter of 1.84, which is only guessed from Poisson's ratio, 0.31. No scattering of phonons was calculated."]}, "run_times": {"this_calculation": ["PBE+D3 relaxation in a fixed cell for the elastic constants, 2 runs (2 atoms, 8×8×8 k-mesh, 3 steps): 12 s each on 4 vCPUs (Intel Xeon)."]}}